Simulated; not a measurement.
{"formula": "Ag2VO2(AsO4)", "space_group": "P-1", "property": "band gap", "method": {"name": "HSE06, without phonons or spin–orbit coupling, but for the values that name the coupling", "program": "dft", "known_error": "In our tests on 25 oxides of early transition metals to which it gave 2 to 4 eV, HSE06 missed the measured gap, mostly an edge of absorption, by 0.4 eV on average, and was usually too wide."}, "notes": ["HSE06's band edges were sought on its k-mesh, at points where the ground state's bands lie at or near their edges, and where its own levels pointed to a narrower gap. So a place that symmetry doesn't fix is usually taken from those bands, and is only rough.", "Coordinates of k are in the reciprocal axes of the conventional cell."], "caution": "The crystal's structure or ground state is in some doubt; see the notes after the results.", "values": {"band_gap_eV": 2.9, "gap_type": "indirect", "valence_top_at": "near k = (0.28, 0.35, 0.18)", "conduction_bottom_at": "near k = (−0.42, 0.1, 0.2)", "least_direct_gap_eV": 2.95, "least_direct_gap_at": "zone-boundary point k = (0.5, −0.5, 0)", "band_gap_with_spin_orbit_eV": 2.87}, "structure": {"cell": {"a": 6.424, "b": 6.376, "c": 7.098, "alpha": 92.76, "beta": 115.87, "gamma": 89.43}, "sites": [["Ag", "2i", 0.1102, 0.3852, 0.2108], ["Ag", "2i", 0.3129, 0.5951, 0.6509], ["V", "2i", 0.1196, 0.0798, 0.7297], ["As", "2i", 0.3462, 0.8505, 0.1906], ["O", "2i", 0.0021, 0.7953, 0.4997], ["O", "2i", 0.1655, 0.9968, 0.2581], ["O", "2i", 0.2101, 0.2682, 0.9088], ["O", "2i", 0.2256, 0.8112, 0.9259], ["O", "2i", 0.3967, 0.6194, 0.3075], ["O", "2i", 0.4075, 0.0051, 0.7205]], "relaxed_in": "r²SCAN", "starting_structure": "a calculated one from the Materials Project"}, "ground_state": {"method": "r²SCAN", "program": "dft", "energy_above_hull_meV_per_atom": 0, "band_gap_eV": 1.69, "magnetic_order": "none"}, "notes_on_the_results": {"notes": ["The gap with spin–orbit coupling is HSE06's, less the 0.03 eV that the coupling takes from the gap in r²SCAN on this structure.", "The remaining notes are on the crystal's structure and ground state.", "The crystal's relaxation moved far from the starting structure."]}, "run_times": {"this_property": ["HSE06 single point with band energies (20 atoms, 36 k-points, bands at 8 k-points): 3.5 min on 16 vCPUs (AMD EPYC).", "r²SCAN+SOC single point with band energies (20 atoms, 36 k-points, with a search for the band edges over many further k-points): 13 min on 16 vCPUs (AMD EPYC).", "Together these used 4.5 vCPU-hours.", "Of these, the runs added for a study of the band edges with spin–orbit coupling (methods run: r²SCAN+SOC) used 3.6 vCPU-hours.", "A calculation may also rest on runs that weren't added for it."]}}